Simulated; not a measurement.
{"formula": "MnB4", "space_group": "P2_1/c", "property": "the elastic constants, and the bulk, shear and Young's moduli", "method": {"name": "small strains, starting from the crystal as relaxed in PBEsol", "program": "our DFT code", "run_in": "PBEsol", "as_run": ["Our DFT code strained the relaxed crystal, in PBEsol."], "in_general": "The cell is strained slightly along each independent direction, its atoms are relaxed, and the elastic constants are read from the stresses, in the ground state's own method and magnetic order. The moduli are Hill's means for a dense polycrystal at 0 K. They say how a perfect crystal gives at first, and nothing of when it yields or breaks. Our DFT code, VASP or ABINIT gives the forces and stresses, and our own scripts fit the constants to them. Outside our DFT code they also relax the atoms, and they correct VASP's stress for its cutoff."}, "notes": ["Our DFT code strained the relaxed crystal, in PBEsol."], "values": {"bulk_modulus_in_GPa": 290, "shear_modulus_in_GPa": 249, "Young's_modulus_in_GPa": 581}, "structure": {"cell": {"a": 5.384, "b": 5.331, "c": 5.42, "beta": 114.6}, "sites": [["Mn", "4e", 0.2293, 0.0005, 0.2224], ["B", "4e", 0.1352, 0.6865, 0.3613], ["B", "4e", 0.1709, 0.1298, 0.8235], ["B", "4e", 0.3373, 0.6299, 0.1569], ["B", "4e", 0.3715, 0.1812, 0.6234]], "relaxed_in": "PBEsol", "starting_structure": "a calculated one from the Materials Project"}, "notes_on_the_results": {"notes": ["Elastic constants in GPa (atoms relaxed under strains of about 2%, x along a and y in the plane of a and b): C₁₁ = 550, C₁₂ = 94.9, C₁₃ = 113, C₂₂ = 916, C₂₃ = 114, C₃₃ = 558, C₄₄ = 247, C₅₅ = 212, C₆₆ = 244, C₁₅ = 15.1, C₂₅ = 3.5, C₃₅ = −14.1, C₄₆ = −8.2.", "A polycrystal, by Hill's mean: bulk modulus 290 GPa, shear modulus 249 GPa, Young's modulus 581 GPa, Poisson's ratio 0.17."]}, "run_times": {"this_calculation": ["Our DFT code, PBEsol relaxation in a fixed cell for the elastic constants, 8 runs (20 atoms, 13×13×13 k-mesh): from 65 s to 4.4 min (both of those: 6 steps) on 16 vCPUs, summing to 20 min."]}}